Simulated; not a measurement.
{"formula": "K3Ta3Si2O13", "space_group": "P-62m", "property": "shifts of the vibrations at Γ with pressure", "method": {"name": "harmonic modes at Γ, from force constants by perturbation theory in r²SCAN, in cells with 2% less and more volume, with the shape and atoms relaxed", "program": "The DFT code, with our own scripts for the modes and their slopes", "known_error": "In our tests on 14 insulators without moments, half of 62 measured slopes, all under 10 cm⁻¹ per GPa, were met within 0.4, and nine in ten within 1.1."}, "notes": ["A Grüneisen parameter is −d ln ν/d ln V, and a slope is that times the frequency over the bulk modulus, both at zero pressure and 0 K.", "Under 50 cm⁻¹ neither a Grüneisen parameter nor a slope counts as a value, since a small error in the forces can change them much.", "In our tests, two codes' Grüneisen parameters differed by up to 0.15 for lines above 170 cm⁻¹, and mostly by up to 0.4 for those from 90 to 150, and none under 90 was compared. For a line near 90 cm⁻¹ that pressure softens fast, they were −5.9 and −4.4.", "Polar modes are taken at their transverse frequencies.", "The values leave out spin–orbit coupling.", "The remaining notes are on the crystal's structure and ground state.", "A real form can lie above another if it is made at high pressure or temperature. DFT can also misrank two forms, as r²SCAN puts rutile above anatase, and hcp Co above bcc.", "In a wide-gap oxide of Ti, V, Nb, Ta, Mo or W, the gap in r²SCAN is typically 0 to 15% below the measured edge of absorption, by our tests."], "caution": "Some of these results are doubtful; see the notes after them.", "values": {"highest_mode_slope_cm-1_per_GPa": -2.5, "highest_mode_gruneisen_parameter": -0.27, "least_gruneisen_parameter_of_modes_from_50_cm-1": null, "modes": [{"frequency_cm-1": 25, "symmetry": "E″", "allowed_in": "Raman", "gruneisen_parameter": null, "slope_cm-1_per_GPa": null, "kinetic_energy_and_motion": "Ta 100%"}, {"frequency_cm-1": 40, "symmetry": "A2″", "allowed_in": "infrared", "gruneisen_parameter": null, "slope_cm-1_per_GPa": null, "kinetic_energy_and_motion": "O 41%, Ta 40%"}, {"frequency_cm-1": 74, "symmetry": "E′", "allowed_in": "Raman and infrared", "gruneisen_parameter": null, "slope_cm-1_per_GPa": null, "kinetic_energy_and_motion": "O 53%, K 37%"}, {"frequency_cm-1": 79, "symmetry": "E″", "allowed_in": "Raman", "gruneisen_parameter": 0.1, "slope_cm-1_per_GPa": 0.1, "kinetic_energy_and_motion": "Ta 76%, O 16%"}, {"frequency_cm-1": 94, "symmetry": "E′", "allowed_in": "Raman and infrared", "gruneisen_parameter": 0.3, "slope_cm-1_per_GPa": 0.2, "kinetic_energy_and_motion": "K 54%, O 35%"}, {"frequency_cm-1": 95, "symmetry": "A2′", "allowed_in": "neither Raman nor infrared", "gruneisen_parameter": 2.8, "slope_cm-1_per_GPa": 2.3, "kinetic_energy_and_motion": "K 71%, Ta 25%"}, {"frequency_cm-1": 103, "symmetry": "A2′", "allowed_in": "neither Raman nor infrared", "gruneisen_parameter": -0.8, "slope_cm-1_per_GPa": -0.7, "kinetic_energy_and_motion": "O 73%, Ta 24%; turns Si₂O₇ groups"}, {"frequency_cm-1": 104, "symmetry": "E′", "allowed_in": "Raman and infrared", "gruneisen_parameter": 4.0, "slope_cm-1_per_GPa": 3.6, "kinetic_energy_and_motion": "K 93%"}, {"frequency_cm-1": 105, "symmetry": "A1″", "allowed_in": "neither Raman nor infrared", "gruneisen_parameter": -0.8, "slope_cm-1_per_GPa": -0.8, "kinetic_energy_and_motion": "O 76%, Ta 24%; bends Si₂O₇ groups"}, {"frequency_cm-1": 106, "symmetry": "A1′", "allowed_in": "Raman", "gruneisen_parameter": 3.9, "slope_cm-1_per_GPa": 3.6, "kinetic_energy_and_motion": "K 96%"}, {"frequency_cm-1": 112, "symmetry": "E″", "allowed_in": "Raman", "gruneisen_parameter": 1.0, "slope_cm-1_per_GPa": 1.0, "kinetic_energy_and_motion": "K 85%"}, {"frequency_cm-1": 114, "symmetry": "E′", "allowed_in": "Raman and infrared", "gruneisen_parameter": 2.6, "slope_cm-1_per_GPa": 2.5, "kinetic_energy_and_motion": "K 71%, O 24%"}, {"frequency_cm-1": 114, "symmetry": "A1′", "allowed_in": "Raman", "gruneisen_parameter": 4.8, "slope_cm-1_per_GPa": 4.7, "kinetic_energy_and_motion": "K 89%"}, {"frequency_cm-1": 127, "symmetry": "A2″", "allowed_in": "infrared", "gruneisen_parameter": 2.8, "slope_cm-1_per_GPa": 3.0, "kinetic_energy_and_motion": "K 82%"}, {"frequency_cm-1": 128, "symmetry": "E″", "allowed_in": "Raman", "gruneisen_parameter": 1.9, "slope_cm-1_per_GPa": 2.1, "kinetic_energy_and_motion": "K 81%"}, {"frequency_cm-1": 131, "symmetry": "A2′", "allowed_in": "neither Raman nor infrared", "gruneisen_parameter": 0.8, "slope_cm-1_per_GPa": 0.9, "kinetic_energy_and_motion": "K 44%, O 31%, Ta 24%"}, {"frequency_cm-1": 132, "symmetry": "E′", "allowed_in": "Raman and infrared", "gruneisen_parameter": 1.1, "slope_cm-1_per_GPa": 1.3, "kinetic_energy_and_motion": "O 45%, Ta 42%"}, {"frequency_cm-1": 145, "symmetry": "A1″", "allowed_in": "neither Raman nor infrared", "gruneisen_parameter": -0.1, "slope_cm-1_per_GPa": -0.1, "kinetic_energy_and_motion": "Ta 70%, O 26%"}, {"frequency_cm-1": 148, "symmetry": "E′", "allowed_in": "Raman and infrared", "gruneisen_parameter": 2.7, "slope_cm-1_per_GPa": 3.5, "kinetic_energy_and_motion": "K 52%, O 32%"}, {"frequency_cm-1": 153, "symmetry": "A2″", "allowed_in": "infrared", "gruneisen_parameter": 1.7, "slope_cm-1_per_GPa": 2.3, "kinetic_energy_and_motion": "K 97%"}, {"frequency_cm-1": 161, "symmetry": "A1′", "allowed_in": "Raman", "gruneisen_parameter": null, "slope_cm-1_per_GPa": null, "kinetic_energy_and_motion": "O 80%"}, {"frequency_cm-1": 161, "symmetry": "A2′", "allowed_in": "neither Raman nor infrared", "gruneisen_parameter": 1.0, "slope_cm-1_per_GPa": 1.3, "kinetic_energy_and_motion": "K 70%, O 23%"}, {"frequency_cm-1": 164, "symmetry": "A1″", "allowed_in": "neither Raman nor infrared", "gruneisen_parameter": 0.2, "slope_cm-1_per_GPa": 0.3, "kinetic_energy_and_motion": "O 61%, Si 35%; shifts Si₂O₇ groups"}, {"frequency_cm-1": 172, "symmetry": "E″", "allowed_in": "Raman", "gruneisen_parameter": 0.34, "slope_cm-1_per_GPa": 0.5, "kinetic_energy_and_motion": "Ta 51%, K 24%, O 20%"}, {"frequency_cm-1": 183, "symmetry": "E′", "allowed_in": "Raman and infrared", "gruneisen_parameter": 2.64, "slope_cm-1_per_GPa": 4.2, "kinetic_energy_and_motion": "K 52%, O 38%"}, {"frequency_cm-1": 191, "symmetry": "A2″", "allowed_in": "infrared", "gruneisen_parameter": -0.08, "slope_cm-1_per_GPa": -0.1, "kinetic_energy_and_motion": "O 63%, Ta 35%; bends Si₂O₇ groups"}, {"frequency_cm-1": 196, "symmetry": "A1′", "allowed_in": "Raman", "gruneisen_parameter": 0.39, "slope_cm-1_per_GPa": 0.7, "kinetic_energy_and_motion": "Ta 65%, O 33%"}, {"frequency_cm-1": 203, "symmetry": "E′", "allowed_in": "Raman and infrared", "gruneisen_parameter": 0.26, "slope_cm-1_per_GPa": 0.5, "kinetic_energy_and_motion": "O 75%, Ta 20%"}, {"frequency_cm-1": 220, "symmetry": "A1′", "allowed_in": "Raman", "gruneisen_parameter": 1.66, "slope_cm-1_per_GPa": 3.1, "kinetic_energy_and_motion": "O 94%"}, {"frequency_cm-1": 221, "symmetry": "E″", "allowed_in": "Raman", "gruneisen_parameter": 1.72, "slope_cm-1_per_GPa": 3.3, "kinetic_energy_and_motion": "O 85%; turns Si₂O₇ groups"}, {"frequency_cm-1": 222, "symmetry": "E′", "allowed_in": "Raman and infrared", "gruneisen_parameter": 1.53, "slope_cm-1_per_GPa": 2.9, "kinetic_energy_and_motion": "O 76%, Ta 17%"}, {"frequency_cm-1": 228, "symmetry": "E″", "allowed_in": "Raman", "gruneisen_parameter": 1.36, "slope_cm-1_per_GPa": 2.7, "kinetic_energy_and_motion": "O 96%"}, {"frequency_cm-1": 241, "symmetry": "A2″", "allowed_in": "infrared", "gruneisen_parameter": -0.17, "slope_cm-1_per_GPa": -0.4, "kinetic_energy_and_motion": "O 55%, Ta 36%"}, {"frequency_cm-1": 248, "symmetry": "A2′", "allowed_in": "neither Raman nor infrared", "gruneisen_parameter": -0.1, "slope_cm-1_per_GPa": -0.2, "kinetic_energy_and_motion": "O 91%"}, {"frequency_cm-1": 251, "symmetry": "A1′", "allowed_in": "Raman", "gruneisen_parameter": 0.58, "slope_cm-1_per_GPa": 1.3, "kinetic_energy_and_motion": "Ta 57%, O 40%"}, {"frequency_cm-1": 259, "symmetry": "E′", "allowed_in": "Raman and infrared", "gruneisen_parameter": -0.75, "slope_cm-1_per_GPa": -1.7, "kinetic_energy_and_motion": "O 85%"}, {"frequency_cm-1": 267, "symmetry": "E″", "allowed_in": "Raman", "gruneisen_parameter": 1.1, "slope_cm-1_per_GPa": 2.5, "kinetic_energy_and_motion": "O 73%, Ta 23%"}, {"frequency_cm-1": 274, "symmetry": "E′", "allowed_in": "Raman and infrared", "gruneisen_parameter": -0.25, "slope_cm-1_per_GPa": -0.6, "kinetic_energy_and_motion": "O 60%, Ta 34%"}, {"frequency_cm-1": 275, "symmetry": "A2′", "allowed_in": "neither Raman nor infrared", "gruneisen_parameter": -0.62, "slope_cm-1_per_GPa": -1.5, "kinetic_energy_and_motion": "O 75%, Ta 16%"}, {"frequency_cm-1": 278, "symmetry": "A2″", "allowed_in": "infrared", "gruneisen_parameter": 1.14, "slope_cm-1_per_GPa": 2.7, "kinetic_energy_and_motion": "O 72%, Ta 23%"}, {"frequency_cm-1": 282, "symmetry": "E′", "allowed_in": "Raman and infrared", "gruneisen_parameter": 0.97, "slope_cm-1_per_GPa": 2.4, "kinetic_energy_and_motion": "O 76%, Ta 21%"}, {"frequency_cm-1": 296, "symmetry": "E″", "allowed_in": "Raman", "gruneisen_parameter": 0.21, "slope_cm-1_per_GPa": 0.5, "kinetic_energy_and_motion": "O 95%; bends Si₂O₇ groups"}, {"frequency_cm-1": 301, "symmetry": "E′", "allowed_in": "Raman and infrared", "gruneisen_parameter": 1.11, "slope_cm-1_per_GPa": 2.9, "kinetic_energy_and_motion": "O 73%, Ta 26%"}, {"frequency_cm-1": 316, "symmetry": "E′", "allowed_in": "Raman and infrared", "gruneisen_parameter": 0.62, "slope_cm-1_per_GPa": 1.7, "kinetic_energy_and_motion": "O 96%"}, {"frequency_cm-1": 318, "symmetry": "E″", "allowed_in": "Raman", "gruneisen_parameter": -0.01, "slope_cm-1_per_GPa": 0.0, "kinetic_energy_and_motion": "O 93%; bends Si₂O₇ groups"}, {"frequency_cm-1": 364, "symmetry": "E′", "allowed_in": "Raman and infrared", "gruneisen_parameter": 0.38, "slope_cm-1_per_GPa": 1.2, "kinetic_energy_and_motion": "O 87%"}, {"frequency_cm-1": 367, "symmetry": "A1′", "allowed_in": "Raman", "gruneisen_parameter": 0.54, "slope_cm-1_per_GPa": 1.7, "kinetic_energy_and_motion": "O 68%, Ta 29%"}, {"frequency_cm-1": 377, "symmetry": "E″", "allowed_in": "Raman", "gruneisen_parameter": 1.29, "slope_cm-1_per_GPa": 4.2, "kinetic_energy_and_motion": "O 84%"}, {"frequency_cm-1": 379, "symmetry": "A2′", "allowed_in": "neither Raman nor infrared", "gruneisen_parameter": 0.2, "slope_cm-1_per_GPa": 0.7, "kinetic_energy_and_motion": "O 90%"}, {"frequency_cm-1": 390, "symmetry": "A1′", "allowed_in": "Raman", "gruneisen_parameter": 0.09, "slope_cm-1_per_GPa": 0.3, "kinetic_energy_and_motion": "O 68%, Ta 23%"}, {"frequency_cm-1": 394, "symmetry": "E′", "allowed_in": "Raman and infrared", "gruneisen_parameter": 0.76, "slope_cm-1_per_GPa": 2.6, "kinetic_energy_and_motion": "O 86%"}, {"frequency_cm-1": 414, "symmetry": "A1′", "allowed_in": "Raman", "gruneisen_parameter": 0.29, "slope_cm-1_per_GPa": 1.0, "kinetic_energy_and_motion": "O 97%"}, {"frequency_cm-1": 419, "symmetry": "A2″", "allowed_in": "infrared", "gruneisen_parameter": 0.3, "slope_cm-1_per_GPa": 1.1, "kinetic_energy_and_motion": "O 97%"}, {"frequency_cm-1": 426, "symmetry": "E′", "allowed_in": "Raman and infrared", "gruneisen_parameter": 0.69, "slope_cm-1_per_GPa": 2.5, "kinetic_energy_and_motion": "O 94%; bends Si₂O₇ groups"}, {"frequency_cm-1": 429, "symmetry": "E′", "allowed_in": "Raman and infrared", "gruneisen_parameter": 0.76, "slope_cm-1_per_GPa": 2.8, "kinetic_energy_and_motion": "O 97%"}, {"frequency_cm-1": 443, "symmetry": "A1′", "allowed_in": "Raman", "gruneisen_parameter": 0.73, "slope_cm-1_per_GPa": 2.8, "kinetic_energy_and_motion": "O 96%"}, {"frequency_cm-1": 463, "symmetry": "A2″", "allowed_in": "infrared", "gruneisen_parameter": 0.83, "slope_cm-1_per_GPa": 3.3, "kinetic_energy_and_motion": "O 63%, Si 35%; bends Si₂O₇ groups"}, {"frequency_cm-1": 479, "symmetry": "A1″", "allowed_in": "neither Raman nor infrared", "gruneisen_parameter": 0.33, "slope_cm-1_per_GPa": 1.3, "kinetic_energy_and_motion": "O 59%, Si 40%; bends Si₂O₇ groups"}, {"frequency_cm-1": 502, "symmetry": "E″", "allowed_in": "Raman", "gruneisen_parameter": 1.85, "slope_cm-1_per_GPa": 8.0, "kinetic_energy_and_motion": "O 83%, Si 15%; stretches Ta–O"}, {"frequency_cm-1": 508, "symmetry": "E″", "allowed_in": "Raman", "gruneisen_parameter": 0.98, "slope_cm-1_per_GPa": 4.3, "kinetic_energy_and_motion": "O 64%, Si 34%; bends Si₂O₇ groups"}, {"frequency_cm-1": 519, "symmetry": "E″", "allowed_in": "Raman", "gruneisen_parameter": 0.77, "slope_cm-1_per_GPa": 3.5, "kinetic_energy_and_motion": "O 62%, Si 34%; bends Si₂O₇ groups"}, {"frequency_cm-1": 527, "symmetry": "E′", "allowed_in": "Raman and infrared", "gruneisen_parameter": 0.38, "slope_cm-1_per_GPa": 1.7, "kinetic_energy_and_motion": "O 57%, Si 41%; bends Si₂O₇ groups"}, {"frequency_cm-1": 535, "symmetry": "A2″", "allowed_in": "infrared", "gruneisen_parameter": 1.77, "slope_cm-1_per_GPa": 8.2, "kinetic_energy_and_motion": "O 94%; stretches Ta–O"}, {"frequency_cm-1": 554, "symmetry": "E′", "allowed_in": "Raman and infrared", "gruneisen_parameter": 0.43, "slope_cm-1_per_GPa": 2.0, "kinetic_energy_and_motion": "O 64%, Si 31%; bends Si₂O₇ groups"}, {"frequency_cm-1": 607, "symmetry": "A1″", "allowed_in": "neither Raman nor infrared", "gruneisen_parameter": 1.38, "slope_cm-1_per_GPa": 7.2, "kinetic_energy_and_motion": "O 100%; stretches Ta–O"}, {"frequency_cm-1": 609, "symmetry": "E″", "allowed_in": "Raman", "gruneisen_parameter": 1.8, "slope_cm-1_per_GPa": 9.5, "kinetic_energy_and_motion": "O 98%; stretches Ta–O"}, {"frequency_cm-1": 626, "symmetry": "A2′", "allowed_in": "neither Raman nor infrared", "gruneisen_parameter": 1.18, "slope_cm-1_per_GPa": 6.4, "kinetic_energy_and_motion": "O 98%; stretches Ta–O"}, {"frequency_cm-1": 672, "symmetry": "A2′", "allowed_in": "neither Raman nor infrared", "gruneisen_parameter": 0.09, "slope_cm-1_per_GPa": 0.5, "kinetic_energy_and_motion": "Si 72%, O 27%; stretches Si–O symmetrically"}, {"frequency_cm-1": 684, "symmetry": "A1′", "allowed_in": "Raman", "gruneisen_parameter": 0.14, "slope_cm-1_per_GPa": 0.8, "kinetic_energy_and_motion": "Si 72%, O 27%; stretches Si–O symmetrically"}, {"frequency_cm-1": 748, "symmetry": "E′", "allowed_in": "Raman and infrared", "gruneisen_parameter": 0.84, "slope_cm-1_per_GPa": 5.4, "kinetic_energy_and_motion": "O 88%; stretches Ta–O"}, {"frequency_cm-1": 835, "symmetry": "A2″", "allowed_in": "infrared", "gruneisen_parameter": 1.3, "slope_cm-1_per_GPa": 9.4, "kinetic_energy_and_motion": "O 96%; stretches Ta–O"}, {"frequency_cm-1": 835, "symmetry": "E″", "allowed_in": "Raman", "gruneisen_parameter": 1.21, "slope_cm-1_per_GPa": 8.7, "kinetic_energy_and_motion": "O 84%, Si 15%; stretches Ta–O"}, {"frequency_cm-1": 926, "symmetry": "A1″", "allowed_in": "neither Raman nor infrared", "gruneisen_parameter": 0.8, "slope_cm-1_per_GPa": 6.4, "kinetic_energy_and_motion": "O 88%; stretches Si–O"}, {"frequency_cm-1": 956, "symmetry": "E″", "allowed_in": "Raman", "gruneisen_parameter": 0.86, "slope_cm-1_per_GPa": 7.1, "kinetic_energy_and_motion": "O 62%, Si 38%; stretches Si–O antisymmetrically"}, {"frequency_cm-1": 962, "symmetry": "E′", "allowed_in": "Raman and infrared", "gruneisen_parameter": 0.84, "slope_cm-1_per_GPa": 7.0, "kinetic_energy_and_motion": "O 62%, Si 38%; stretches Si–O antisymmetrically"}, {"frequency_cm-1": 996, "symmetry": "A2″", "allowed_in": "infrared", "gruneisen_parameter": 0.86, "slope_cm-1_per_GPa": 7.4, "kinetic_energy_and_motion": "O 93%; stretches Si–O"}, {"frequency_cm-1": 1003, "symmetry": "A2′", "allowed_in": "neither Raman nor infrared", "gruneisen_parameter": 0.7, "slope_cm-1_per_GPa": 6.1, "kinetic_energy_and_motion": "O 88%; stretches Si–O symmetrically"}, {"frequency_cm-1": 1027, "symmetry": "A1′", "allowed_in": "Raman", "gruneisen_parameter": 0.72, "slope_cm-1_per_GPa": 6.3, "kinetic_energy_and_motion": "O 89%; stretches Si–O symmetrically"}, {"frequency_cm-1": 1055, "symmetry": "E″", "allowed_in": "Raman", "gruneisen_parameter": 0.76, "slope_cm-1_per_GPa": 7.0, "kinetic_energy_and_motion": "O 77%, Si 23%; stretches Si–O antisymmetrically"}, {"frequency_cm-1": 1069, "symmetry": "E′", "allowed_in": "Raman and infrared", "gruneisen_parameter": 0.69, "slope_cm-1_per_GPa": 6.4, "kinetic_energy_and_motion": "O 71%, Si 28%; stretches Si–O antisymmetrically"}, {"frequency_cm-1": 1072, "symmetry": "A1″", "allowed_in": "neither Raman nor infrared", "gruneisen_parameter": -0.25, "slope_cm-1_per_GPa": -2.3, "kinetic_energy_and_motion": "O 90%; stretches Si–O antisymmetrically"}, {"frequency_cm-1": 1077, "symmetry": "A2″", "allowed_in": "infrared", "gruneisen_parameter": -0.27, "slope_cm-1_per_GPa": -2.5, "kinetic_energy_and_motion": "O 89%; stretches Si–O antisymmetrically"}], "bulk_modulus_GPa": 116, "percent_change_of_axes_for_1_percent_of_volume": {"a": 0.29, "c": 0.43}}, "structure": {"cell": {"a": 9.103, "c": 7.784}, "sites": [["K", "3f", 0.3953, 0, 0], ["K", "3g", 0.4015, 0, 0.5], ["Ta", "6i", 0.7629, 0, 0.2501], ["Si", "4h", "1/3", "2/3", 0.2109], ["O", "2c", "1/3", "2/3", 0], ["O", "3f", 0.7262, 0, 0], ["O", "3g", 0.7728, 0, 0.5], ["O", "6i", 0.1767, 0, 0.2314], ["O", "12l", 0.1808, 0.6948, 0.2733]], "relaxed_in": "r²SCAN", "starting_structure": "a measured one from the Crystallography Open Database"}, "ground_state": {"method": "r²SCAN", "program": "dft", "energy_above_hull_meV_per_atom": 6, "magnetic_order": "none"}, "notes_on_the_results": {"notes": ["The lines at 74 and 161 cm⁻¹ move too unevenly on the two sides to have a single slope. Squeezing and stretching give Grüneisen parameters of 3.67 and 0.05 at 74 cm⁻¹; 0.67 and −0.52 at 161 cm⁻¹. Any other figure for such a line is the mean of the two sides', and counts as no value.", "The lines at 25 and 40 cm⁻¹ would turn imaginary within the range of volume, so their slopes hold only close to the relaxed crystal.", "A separate calculation of its harmonic spectrum, by frozen waves, found no imaginary mode at its own wavevectors.", "The remaining notes are on the crystal's structure and ground state.", "The crystal lies 6 meV per atom above another structure of this formula, one built by analogy with a form of K₃U₃Si₂O₁₃, in space group P31c."]}, "run_times": {"this_property": ["r²SCAN relaxation in a fixed cell, 5 runs (42 atoms, 80 k-points): from 21 s (2 steps) to 51 s (5 steps) on 16 vCPUs (AMD EPYC), summing to 3.0 min.", "r²SCAN DFPT Γ-point phonons with their ground state, 3 runs (42 atoms, 3×3×3 k-mesh): 1.9 to 3.4 min each on 16 vCPUs (Intel Xeon), summing to 7.3 min.", "Together these used 2.7 vCPU-hours."]}}